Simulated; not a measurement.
{"formula": "LaCoIr", "space_group": "C2/m", "property": "Bader charges", "method": {"name": "r²SCAN, with Bader's analysis of the density", "program": "our DFT code", "known_error": "In our tests on over 100 crystals, our DFT code's and VASP's mean charges of an element differed by 0.01 e in the median, and by about 0.3 e at most, in perchlorates, where our DFT code's match a calculation with all the electrons."}, "notes": ["A Bader charge is not an oxidation state: in a salt it's usually smaller, and in an alloy it also counts how the atoms share the space.", "Our own script averages the atoms' charges, and gives any maximum of the density on a bond between two like atoms of a non-metal or metalloid to those atoms.", "Electrons between the atoms, as in an electride, count as an atom's unless the density has a maximum there.", "The values leave out spin–orbit coupling.", "The remaining notes are on the crystal's structure and ground state.", "r²SCAN puts the magnetic metals Cr, Fe and Co too low in energy beside many of their compounds, so one that has been made can seem unstable, most of all where that element is among its competing phases.", "r²SCAN can give a metal moments that are too large, or that the real one lacks, and can choose the wrong order."], "caution": "The crystal's structure or ground state is in some doubt; see the notes after the results.", "structure": {"cell": {"a": 9.134, "b": 5.057, "c": 5.637, "beta": 123.44}, "sites": [["La", "4i", 0.3783, 0, 0.6369], ["Co", "4e", 0.25, 0.25, 0], ["Ir", "2a", 0, 0, 0], ["Ir", "2c", 0, 0, 0.5]], "relaxed_in": "r²SCAN", "starting_structure": "a calculated one from the Alexandria database"}, "values": {"mean_charges_e": {"La": 1.32, "Co": -0.11, "Ir": -1.21}, "mean_basin_volumes_Å3": {"La": 19.1, "Co": 14.0, "Ir": 21.3}}, "ground_state": {"method": "r²SCAN", "program": "our DFT code", "energy_above_hull_meV_per_atom": 109, "magnetic_order": "antiferromagnetic"}, "notes_on_the_results": {"notes": ["The remaining notes are on the crystal's structure and ground state.", "The crystal's relaxation began in space group Imma with 6 atoms in the primitive cell, and didn't keep that symmetry.", "Against the structure on which the magnetic orders were first compared, the lowest one's relaxation strains the crystal by up to 5.2% and shifts atoms by up to 0.05 Å."]}, "run_times": {"this_property": ["Our DFT code, r²SCAN single point with Bader charges (12 atoms, 500 k-points, spin-polarised): 52 s on 16 vCPUs (AMD EPYC)."]}}